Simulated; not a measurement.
{"formula": "SrZn3Al2", "space_group": "Cmcm", "property": "orbital make-up of the electronic states", "method": {"name": "r²SCAN, with Löwdin's projections of the states", "program": "our DFT code", "known_error": "In our tests on 61 crystals, our DFT code and VASP agreed within 0.05 eV on a centre and 1 point on a share nine times in ten, but another choice of orbitals often changes a share by 10 to 60% of itself, and typically moves a centre by 0.1 eV, or by 0.3 for an early metal's d and 0.7 for a metal's p."}, "notes": ["Our DFT code projects the states on free atoms' orbitals, made orthogonal by Löwdin's method, and our own script averages over energy, so counts and shares are approximate.", "A shell's centre is the mean energy of the middle 80% of its filled states, over all its element's atoms, and its marks are the means around their 10% and 90% points. Its count includes its share of the bonds, so a formally empty shell has one too.", "In our tests against measurement (in arXiv:1505.05245 and arXiv:2007.11150), r²SCAN put the d states of Zn and Cd 1.6 to 3.2 eV too high.", "Energies are from the Fermi level, and states are counted down to −17 eV. A shell may have gaps between its marks, so its centre is a mean and needn't be a level. Weight in a distant band can pull a mark far out, and the centre too.", "Densities of states are of both spins, and are converged to about 5%, except beside narrow peaks and in dips. Those at the Fermi level are averaged over about 0.1 eV, so beside a steep edge they take in its tail.", "The empty d shell of Sr is projected on for the shares, and not for the counts.", "The d shell of Sr is wide enough to take in part of the neighbours' states, so its weight at the Fermi level can be too high."], "caution": "Some of these results are doubtful; see the notes after them.", "values": {"filled_shells": {"Zn 3d": {"electrons_per_atom": 10.0, "centre_eV": -8.0, "lower_mark_eV": -8.5, "upper_mark_eV": -7.7}, "Al 3p": {"electrons_per_atom": 3.2, "centre_eV": -3.6, "lower_mark_eV": -7.7, "upper_mark_eV": -1.0}}, "states_at_the_fermi_level_per_eV_per_atom": 0.23, "mean_states_per_eV_per_atom_in_ranges_from_the_fermi_level": {"−1.5 to 0 eV": 0.28, "−0.3 to 0 eV": 0.22, "0 to 0.3 eV": 0.28, "0 to 1.5 eV": 0.39}, "shares_at_the_fermi_level_percent": {"Al 3p": 28, "Sr 4d": 24, "Zn 3d": 2, "the rest": 46}, "states_at_the_fermi_level_per_eV_per_atom_of_its_element": {"Sr 4d": 0.33, "Zn 3d": 0.008, "Al 3p": 0.19}}, "structure": {"cell": {"a": 10.245, "b": 8.33, "c": 5.492}, "sites": [["Sr", "4c", 0, 0.175, 0.25], ["Zn", "4c", 0, 0.5721, 0.25], ["Zn", "8g", 0.1737, 0.7832, 0.25], ["Al", "8e", 0.2888, 0, 0]], "relaxed_in": "r²SCAN", "starting_structure": "a calculated one from the Alexandria database"}, "ground_state": {"method": "r²SCAN", "program": "our DFT code", "energy_above_hull_meV_per_atom": 60, "magnetic_order": "none"}, "notes_on_the_results": {"notes": ["Within 1.5 eV of the Fermi level the density of states, per eV and atom and averaged over about 0.1 eV, is highest (0.47) at the upper end of that range. Within 1.5 eV of the Fermi level it is lowest (0.22) at −0.15 eV.", "The rest of the states lies in shells that aren't named, such as most elements' outer s, or in no orbital, as between the atoms. At the Fermi level it is so large that the named shells are a poor description. Most metals' empty p shells aren't projected on, so their neighbours' counts and shares take in part of that weight."]}, "run_times": {"this_property": ["Our DFT code, r²SCAN single point with density of states, 2 runs (12 atoms, 252 k-points, 1,200-point k-mesh for the density of states): 24 to 27 s each on 16 vCPUs (AMD EPYC).", "Of these, the runs added for the analysis of the shells (methods run: r²SCAN) used 7.2 vCPU-minutes.", "Of these, the runs added for the analysis of the Fermi level (methods run: r²SCAN) used 6.4 vCPU-minutes.", "A calculation may also rest on runs that weren't added for it."]}}